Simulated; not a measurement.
{"formula": "CaO", "space_group": "Fm-3m", "property": "the electronic and static permittivities, Born charges and optical vibrations at Γ", "method": {"name": "the dielectric response, starting from the crystal as relaxed in r²SCAN+D3", "program": "our DFT code", "run_in": "r²SCAN+D3", "as_run": ["Our DFT code calculated the response to a field and the vibrations at Γ by perturbation theory in r²SCAN+D3, for the relaxed crystal."], "by_quantity": ["birefringence: r²SCAN+D3, of the electrons alone, at long wavelengths; in size", "refractive index: r²SCAN+D3, of the electrons alone, at long wavelengths"], "in_general": "Perturbation theory gives the electronic permittivity and, except in most magnets, the Born charges. Where it can't take the ground state's functional, another stands in. Harmonic vibrations give the ions' part. Against measurements, r²SCAN's electronic permittivity was typically 5% off (HSE06's 2%), at worst 31% high or 66% low, and the top frequency 3%. Across 120 crystals, r²SCAN's static permittivity was typically 4% off below 20, and 21% above. Our DFT code gives the electrons' response and force constants. A repeat uses VASP. Our own scripts take slopes where runs give only forces or Berry phases, impose symmetry and sum rules, find the modes, and apply Gonze and Lee's formulas."}, "notes": ["Our DFT code calculated the response to a field and the vibrations at Γ by perturbation theory in r²SCAN+D3, for the relaxed crystal."], "structure": {"cell": {"a": 4.774}, "sites": [["Ca", "4a", 0, 0, 0], ["O", "4b", 0.5, 0.5, 0.5]], "relaxed_in": "r²SCAN+D3", "starting_structure": "a measured one from the Crystallography Open Database"}, "values": {"electronic_permittivity": 3.53, "static_permittivity": 13.5, "refractive_index": 1.878, "birefringence": 0, "lowest_optical_vibration_at_Γ_in_cm⁻¹": 293, "highest_vibration_at_Γ_without_the_longitudinal_shift_in_cm⁻¹": 293, "highest_vibration_at_Γ_with_the_longitudinal_shift_in_cm⁻¹": 574}, "notes_on_the_results": {"notes": ["Electronic permittivity ε∞, with the ions held: 3.53. Well below the gap and above the vibrations, the mean gives a refractive index of 1.878.", "Born charges in e, as means over directions: Ca +2.33, O −2.33.", "Static permittivity, with the ions free and the cell held: 13.5. The ions' part comes from the vibration at 293 cm⁻¹, whose kinetic energy is 71% O and 29% Ca.", "Optical vibrations at Γ, without the longitudinal shift, in cm⁻¹: 293* (×3). Those marked * are infrared-active. With the field that a long polar wave brings, the highest frequency in any direction is 574 cm⁻¹."]}, "run_times": {"this_calculation": ["Our DFT code, r²SCAN+D3 DFPT Γ-point phonons, permittivity and Born charges with their ground state (2 atoms, 7×7×7 k-mesh, 8×8×8 k-mesh for the field's response in a reduced basis): 10 s on 4 vCPUs (Intel Xeon)."]}}